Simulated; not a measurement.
{"formula": "Cs2AgBiBr6", "space_group": "Fm-3m", "property": "relaxed structure and ground state", "method": {"name": "r²SCAN", "program": "VASP 6.6.1", "in_general": "The crystal is relaxed with density functional theory in VASP, a plane-wave PAW code, using r²SCAN, a meta-GGA functional, with spin. DFT starts from a learned potential's guess (PET-MAD or PET-OMat) where that lies near the starting structure, and from the starting structure too where the guess goes far. A few collinear magnetic orders are tried wherever a moment survives, and the relaxation keeps the starting symmetry unless such an order lowers it. All this is at 0 K, for perfectly ordered crystals, without zero-point energy, spin–orbit coupling, a Hubbard U or long-range dispersion forces. VASP gives the energies, forces and stresses, and our own optimiser moves the atoms and the cell, with the stress corrected for the finite cutoff.", "caveats": ["Spin–orbit coupling, which is left out, may narrow or close this gap. In our tests on 266 insulators with bismuth, pooled over methods from PBE and r²SCAN to hybrids and G₀W₀, it took 0.45 eV off the gap in the median, and up to 1.7."]}, "values": {"volume_Å3_per_atom": 36.47, "density_g_per_cm3": 4.84, "formation_energy_eV_per_atom": -1.311, "cohesive_energy_eV_per_atom": 2.75, "band_gap_eV": 1.67, "least_direct_gap_eV": 2.7, "magnetic_order": "none"}, "structure": {"cell": {"a": 11.341}, "sites": [["Cs", "8c", 0.25, 0.25, 0.25], ["Ag", "4a", 0, 0, 0], ["Bi", "4b", 0.5, 0.5, 0.5], ["Br", "24e", 0.2481, 0, 0]], "relaxed_in": "r²SCAN", "starting_structure": "a calculated one from the Materials Project", "before_relaxation": {"space_group": "Fm-3m", "cell": {"a": 11.488}, "sites": [["Cs", "8c", 0.25, 0.25, 0.25], ["Ag", "4a", 0, 0, 0], ["Bi", "4b", 0.5, 0.5, 0.5], ["Br", "24e", 0.2492, 0, 0]]}}, "notes_on_the_results": {"notes": ["Relaxed Cs₂AgBiBr₆: space group Fm-3m, 10 atoms in the primitive cell, 36.47 Å³ per atom, 4.84 g/cm³", "Neighbours: Cs has 12 Br at 4.01 Å [CsBr₁₂ cuboctahedron]. Ag has 6 Br at 2.81 Å [AgBr₆ octahedron]. Bi has 6 Br at 2.86 Å [BiBr₆ octahedron]. Br has 1 Ag at 2.81 Å, 1 Bi at 2.86 Å (Ag–Br–Bi 180°) and 4 Cs at 4.01 Å.", "Formation energy: −1.311 eV per atom, from bcc Cs (space group Im-3m), fcc Ag (space group Fm-3m), rhombohedral Bi (space group R-3m) and solid Br₂ (space group Cmce).", "Magnetism: no moments survive from a start with parallel spins.", "Band gap (r²SCAN): 1.67 eV, indirect, from X to L. The least direct gap is 2.70 eV, at a point near k = (0.74, 0.46, 0.3). Spin–orbit coupling, which is left out, may narrow or close this gap. In our tests on 266 insulators with bismuth, pooled over methods from PBE and r²SCAN to hybrids and G₀W₀, it took 0.45 eV off the gap in the median, and up to 1.7. Here k is in the reciprocal axes of the conventional cell."]}, "run_times": {"this_calculation": ["VASP, r²SCAN single point (10 atoms, 16 k-points, spin-polarised, light settings): 86 s on 4 vCPUs (AMD EPYC).", "The learned potential PET-OMat, finite-difference Hessian to precondition DFT's relaxation, 2 runs (10 atoms): 8 to 12 s each on 4 vCPUs (AMD EPYC).", "VASP, r²SCAN relaxation, 2 runs (10 atoms, 3 steps): 2.8 min (16 k-points) and 4.5 min (4×4×4 k-mesh) on 4 vCPUs (AMD EPYC).", "VASP, r²SCAN single point with band energies (10 atoms, 3×3×3 k-mesh, bands at 90 k-points): 9.4 min on 4 vCPUs (AMD EPYC).", "Together these used 74 vCPU-minutes."]}}